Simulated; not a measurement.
{"formula": "LaY4", "space_group": "Cmmm", "property": "magnetic ground state among collinear orders", "method": {"name": "r²SCAN", "program": "dft", "known_error": "On metals with no moment on V to Ni or in an f shell in our tests, it told rightly whether a magnet has a net moment or is an antiferromagnet in 4 of 7, gave moments to 7 of 18 that have no magnetic order, and made weak magnets' moments several times too large. Its competing phases and elements may have used any of our builds. Put on one zero, their energies agreed within 0.13 meV per atom in nine of ten, but about one magnetic run in fifty ended in another state."}, "notes": ["The moments are spins alone, and a site's is that within a sphere whose radius is about 0.4 of its atom's shortest bond.", "A label such as Y1 counts that element's sites, in the structure's order."], "caution": "Some of these results are doubtful; see the notes after them.", "values": {"magnetic_order": "antiferromagnetic", "kind_of_order_is_decided_in_this_method": true, "net_moment_μB_per_formula_unit": 0.0, "site_moments_μB": {"Y1": [0.12, -0.12], "Y2": [0.21, -0.21]}, "list_of_orders": [{"order": "the ground state's order (spins opposed in all of the Y2–Y2 pairs at 3.82 Å)", "energy_meV_per_magnetic_atom": -6.1}, {"order": "no moments", "energy_meV_per_magnetic_atom": 0}]}, "structure": {"cell": {"a": 5.568, "b": 17.131, "c": 3.6}, "sites": [["La", "2a", 0, 0, 0], ["Y", "4i", 0, 0.2007, 0], ["Y", "4j", 0, 0.3875, 0.5]], "relaxed_in": "r²SCAN", "starting_structure": "a calculated one from the Alexandria database"}, "ground_state": {"method": "r²SCAN", "program": "dft", "energy_above_hull_meV_per_atom": 53}, "notes_on_the_results": {"notes": ["By their coarse meshes of k-points, the list's energies can be several meV off.", "Another structure of this formula, one from Alexandria in space group R-3m, lies 7 meV per atom below the crystal.", "Spins are opposed in all of the Y1–Y1 pairs at 3.26 Å and in none at 3.60 Å. The spins form (010) layers 1.5 to 3.9 Å apart, two up and two down. DFT often gives a metal weak moments that the real one lacks, so this one's may not be real.", "This is the lowest state found from ten collinear starts. The list's distances and energies, per Y, are from rougher runs with fewer k-points, on the structure relaxed from parallel spins. With the two compared states relaxed and with the full k-points, this state lies 6.8 meV per Y below the state without moments."]}}